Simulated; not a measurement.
{"formula": "Tl2HfSe3", "space_group": "P2_1/m", "property": "self-trapping of a carrier as a small polaron", "of": {"carrier": "hole"}, "method": {"name": "r²SCAN+rVV10 supercell at one k-point, searched from several distortions in PBEsol, with the carrier's self-interaction avoided by taking its energy from an orbital of the distorted, neutral cell and its forces from a run with a twentieth of it", "program": "VASP 6.6.1, with our DFT code for the permittivities", "known_error": "In 34 cases in oxides and halides, of which only three were free holes, it agreed with measurement on whether a carrier traps itself."}, "notes": ["A starting distortion around a single atom was calculated for Se and Tl, and for no other element.", "Only a few of the crystal's bonds and sites were distorted, so a trap elsewhere isn't ruled out.", "The values leave out spin–orbit coupling.", "The remaining notes are on the crystal's structure and ground state.", "Without spin–orbit coupling, a narrow gap in r²SCAN+rVV10 of a compound of Sb, Te, Hg or Tl can be too wide as well as too narrow.", "With spin–orbit coupling a gap in r²SCAN+rVV10 is usually too narrow, so it needn't be nearer the real one than the gap without."], "structure": {"cell": {"a": 8.146, "b": 3.882, "c": 10.623, "beta": 97.39}, "sites": [["Tl", "2e", 0.0639, 0.25, 0.1587], ["Tl", "2e", 0.7504, 0.25, 0.5038], ["Hf", "2e", 0.4101, 0.25, 0.8345], ["Se", "2e", 0.1307, 0.25, 0.69], ["Se", "2e", 0.4526, 0.25, 0.2891], ["Se", "2e", 0.6913, 0.25, 0.0139]], "relaxed_in": "r²SCAN+rVV10", "starting_structure": "a measured one from the Crystallography Open Database"}, "values": {"trapping_energy_eV": 0.0}, "ground_state": {"method": "r²SCAN+rVV10", "program": "our DFT code", "energy_above_hull_meV_per_atom": 0, "magnetic_order": "none"}, "notes_on_the_results": {"notes": ["The supercell has 48 atoms, and its images lie 11.3 Å apart. In that cell, at one mean-value k-point, away from Γ, VASP relaxed six starting distortions with PBEsol, in which none bound the hole, and then the likeliest of them with r²SCAN+rVV10. In r²SCAN+rVV10, at that k-point, the undistorted cell's highest filled orbital is 74% on Se, 20% on Tl and 6% on Hf, counting only what lies within spheres about the atoms.", "No self-trapped hole was found. From the likeliest starting structure it spread too far to count as localised in both functionals, even when the forces that it exerts on the atoms were artificially increased. So the trapping energy is given as 0. A large polaron, wider than the cell, isn't ruled out."]}, "run_times": {"this_property": ["Our DFT code, r²SCAN single point, 2 runs (12 atoms): 16 s (30 k-points) and 35 s (120 k-points) on 4 vCPUs (AMD EPYC).", "Our DFT code, r²SCAN single point with band energies (12 atoms, 72 k-points, bands at 137 k-points): 18 s on 16 vCPUs (AMD EPYC).", "Our DFT code, r²SCAN single point with band energies (12 atoms, 72 k-points, bands at 28 k-points): 30 s on 4 vCPUs (AMD EPYC).", "Our DFT code, r²SCAN DFPT Γ-point phonons, permittivity and Born charges with their ground state (12 atoms, 72 k-points, 270-point k-mesh for the density and further k-points of its own for the field's response): 11 s on one H100 GPU."]}}